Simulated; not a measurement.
{"formula": "Ba2(C2O4)2·7H2O", "space_group": "C2/c", "property": "effective masses", "method": {"name": "r²SCAN+rVV10 without spin–orbit coupling or phonons, as the bare bands' conductivity masses, averaged over each edge's carriers at 300 K", "program": "The DFT code and BoltzTraP2 26.3.1"}, "notes": ["The layers lie in the ab plane.", "A carrier's mass is the harmonic mean over directions.", "The distance to the next band is the least at one k-point, among the states within 0.1 eV of the edge.", "A density-of-states mass gives the effective density of states at 300 K, and can lie under the conductivity mass where a band isn't parabolic.", "Values are capped at 50 mₑ. A heavier mass is only rough, and the interpolation's noise can make it far too light.", "Coordinates of k are in the reciprocal axes of the conventional cell.", "The remaining notes are on the crystal's structure and ground state.", "The gap in r²SCAN+rVV10 is typically 20 to 30% too narrow, by our tests."], "caution": "Some of these results are doubtful; see the notes after them.", "structure": {"cell": {"a": 13.329, "b": 7.482, "c": 14.893, "beta": 113.34}, "sites": [["Ba", "8f", 0.179, 0.0591, 0.2798], ["H", "8f", 0.0185, 0.3833, 0.3058], ["H", "8f", 0.024, 0.0943, 0.415], ["H", "8f", 0.0273, 0.1101, 0.9066], ["H", "8f", 0.0625, 0.3441, 0.6858], ["H", "8f", 0.121, 0.3625, 0.7981], ["H", "8f", 0.1409, 0.1746, 0.5802], ["H", "8f", 0.2387, 0.0769, 0.5715], ["C", "8f", 0.0877, 0.3219, 0.0471], ["C", "8f", 0.1299, 0.4256, 0.9783], ["O", "4e", 0, 0.3029, 0.25], ["O", "8f", -0.0024, 0.2416, 0.0066], ["O", "8f", 0.0282, -0.0019, 0.3709], ["O", "8f", 0.0713, 0.4198, 0.8878], ["O", "8f", 0.1303, 0.3121, 0.7411], ["O", "8f", 0.1467, 0.3227, 0.1363], ["O", "8f", 0.2113, 0.1219, 0.62], ["O", "8f", 0.2197, 0.5036, 0.0171]], "relaxed_in": "r²SCAN+rVV10", "starting_structure": "a calculated one from the Materials Project"}, "values": {"electron_mass_mₑ": 28, "electron_masses_by_direction_mₑ": {"at 3° from a": 14, "along b": 42, "at 3° from the normal to the ab plane": "over 50"}, "electron_mass_within_layers_mₑ": 20, "electron_density_of_states_mass_mₑ": 19, "effective_density_of_conduction_states_at_300_K_per_cm3": 2.1e+21, "conduction_bottom_at": "near k = (0.7, 0.25, −0.06)", "distance_to_the_next_conduction_band_eV": 0.0, "hole_mass_mₑ": 16, "hole_masses_by_direction_mₑ": {"at 2° from c": 9.2, "along b": 23, "at 2° from the normal to the bc plane": 24}, "hole_mass_within_layers_mₑ": 22, "hole_density_of_states_mass_mₑ": 13, "effective_density_of_valence_states_at_300_K_per_cm3": 1.2e+21, "valence_top_at": "near k = (0.85, 0.01, −0.43)", "distance_to_the_next_valence_band_eV": 0.0}, "ground_state": {"method": "r²SCAN+rVV10", "program": "dft", "energy_above_hull_meV_per_atom": 24, "magnetic_order": "none"}, "notes_on_the_results": {"notes": ["The conduction band comes within 0.02 eV of its bottom at a point near k = (0.85, 0.01, −0.43) too.", "Electrons, whose edge lies at a point near k = (0.7, 0.25, −0.06): 13.5 mₑ at 3° from a, 41.5 along b and 130 at 3° from the normal to the ab plane, with a harmonic mean of 28.2. Within the layers the mass runs from 13.5 mₑ along a to 41.5 along b, with a harmonic mean of 20.4. Their band comes within 0.02 eV of that edge at a point near k = (0.85, 0.01, −0.43), where the gap counts as direct. Their density-of-states mass, with all bands and valleys, is 19.2 mₑ. At the edge's own wavevector, the next band lies 0.05 eV higher. Among the states within 0.1 eV of the edge, that vertical distance falls to zero.", "Two bands meet at the valence top, to within 5 meV."], "on_the_method": {"known_error": "We have no test on bands as narrow as its electrons' and holes', whose masses depend strongly on the functional, and whose real carriers often hop as small polarons."}}, "run_times": {"this_property": ["r²SCAN+rVV10 single point with band energies, 6 runs (70 atoms, 15 k-points): from 9 s (bands at 2 k-points) to 2.3 min (bands at 320 k-points) on 16 vCPUs (AMD EPYC), summing to 6.7 min.", "BoltzTraP2, band interpolation and Boltzmann transport (70 atoms, 12 bands, 273 irreducible k-points): 4 s on 4 vCPUs (Intel Xeon).", "Together these used 1.8 vCPU-hours."]}}